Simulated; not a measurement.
{"formula": "Pd3In", "space_group": "I4/mmm", "property": "electron–phonon coupling and superconductivity", "method": {"name": "Harmonic phonons and their coupling to the electrons by linear response in r²SCAN, without spin–orbit coupling, and then the isotropic Eliashberg equations, with an assumed μ* of 0.13, the conventional value (arXiv:cond-mat/9604124), which we take at the phonons' root mean square energy", "program": "dft", "known_error": "In our tests on 39 superconductors it gave 0.3 to 5.5 times the measured transition temperature, and typically 1.3 times, on 20 its λ was typically 1.5 times the value inferred from experiment, and a few metals that hardly superconduct, or don't, got transitions of up to 12 K."}, "notes": ["The mesh of phonons stands for a supercell 12 Å wide. The electrons' smearing of 0.4 eV, with which the phonons were calculated, can hide a weak charge-density wave. For the sums over the Fermi surface, the phonons and their coupling were interpolated onto a much denser mesh.", "A transition temperature of zero means that none was found down to 0.1 K."], "caution": "Some of these results are doubtful; see the notes after them.", "structure": {"cell": {"a": 4.081, "c": 15.344}, "sites": [["Pd", "4c", 0, 0.5, 0], ["Pd", "4d", 0, 0.5, 0.25], ["Pd", "4e", 0, 0, 0.1261], ["In", "4e", 0, 0, 0.375]], "relaxed_in": "r²SCAN", "starting_structure": "a calculated one from the Materials Project"}, "values": {"electron_phonon_coupling_lambda": 0.08, "lambda_by_the_element_that_moves": {"Pd": 0.06, "In": 0.02}, "three_lowest_branches_share_of_lambda_percent": 27, "most_strongly_coupled_share_of_the_zone_that_gives_half_of_lambda_percent": 37, "superconducting_temperature_K": 0.0, "superconducting_temperature_at_other_mu_star_K": {"0.10": 0, "0.16": 0}, "superconducting_temperature_anisotropic_K": 0.0, "sommerfeld_coefficient_with_phonon_enhancement_mJ_per_K2_per_mol_of_formula_units": 1.6, "states_of_both_spins_at_fermi_level_per_eV_per_atom": 0.16, "plasma_energy_eV": 3.2, "root_mean_square_fermi_speed_1e6_m_per_s": 0.64, "coupling_weighted_logarithmic_mean_phonon_energy_meV": 12, "coupling_weighted_root_mean_square_phonon_energy_meV": 14, "lambda_times_mean_square_phonon_energy_meV2": 16, "phonon_energy_below_which_half_of_lambda_lies_meV": 13, "highest_phonon_energy_meV": 25}, "ground_state": {"method": "r²SCAN", "program": "dft", "energy_above_hull_meV_per_atom": 0, "magnetic_order": "none"}, "notes_on_the_results": {"notes": ["The density of states is averaged over much less than 0.1 eV, and a mean over that range differs from it.", "With an eighth of the points on the mesh for the Fermi surface, λ comes out within 1%. The full mesh's density of states is within 3% of the converged one. The phonons' own mesh wasn't refined. The phonons were calculated directly at none of the wavevectors that would double the primitive cell, so an instability there could be missed."]}, "run_times": {"this_property": ["r²SCAN single point, 2 runs (8 atoms): 6 s (64 k-points) and 19 s (800 k-points) on 4 vCPUs (AMD EPYC).", "r²SCAN relaxation (8 atoms, 400 k-points, 2 steps): 10 s on 4 vCPUs (AMD EPYC).", "r²SCAN DFPT electron–phonon coupling with its ground state, Boltzmann resistivity and Eliashberg equations (8 atoms, 243 k-points, 9-point q-mesh, 4,608-point fine k- and q-mesh): 21 min on 60 vCPUs (Intel Xeon).", "Together these used 21 vCPU-hours."]}}